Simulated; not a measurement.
{"formula": "RbCuCl3", "space_group": "Pbcn", "property": "magnetic ground state among collinear orders", "method": {"name": "r²SCAN+rVV10", "program": "dft", "known_error": "On insulators without a U in our tests, it told rightly whether a magnet has a net moment or is an antiferromagnet in 124 of 135, missed measured ordered moments by 0.4 μB on average, and gave an order to 9 of 22 that really have none. Its competing phases and elements may have used any of our builds. Put on one zero, their energies agreed within 0.13 meV per atom in nine of ten, but about one magnetic run in fifty ended in another state."}, "notes": ["The moments are spins alone, and a site's is that within a sphere whose radius is about 0.4 of its atom's shortest bond.", "A label such as Cl1 counts that element's sites, in the structure's order.", "A real form can lie above another if it is made at high pressure or temperature. DFT can also misrank two forms, as r²SCAN puts rutile above anatase, and hcp Co above bcc.", "Without a U, the gap in r²SCAN+rVV10 of a compound with moments on an open d shell can be several times too narrow."], "caution": "Some of these results are doubtful; see the notes after them.", "structure": {"cell": {"a": 6.929, "b": 11.706, "c": 6.082}, "sites": [["Rb", "4c", 0, 0.3361, 0.25], ["Cu", "4a", 0, 0, 0], ["Cl", "4c", 0, 0.8474, 0.25], ["Cl", "8d", 0.2454, 0.0851, 0.193]], "relaxed_in": "r²SCAN+rVV10", "starting_structure": "a calculated one from the Materials Project"}, "values": {"magnetic_order": "antiferromagnetic", "kind_of_order_is_decided_in_this_method": true, "net_moment_μB_per_formula_unit": 0.0, "site_moments_μB": {"Cu": [0.58, -0.58], "Cl1": [0.15, -0.15], "Cl2": [0.08, -0.08]}, "list_of_orders": [{"order": "the ground state's order (spins opposed in none of the Cu–Cu pairs at 3.04 Å, half at 6.80 Å and all at 6.93 Å)", "energy_meV_per_magnetic_atom": -4.6}, {"order": "spins opposed in none of the Cu–Cu pairs at 3.04 Å, all at 6.80 Å and none at 6.93 Å", "energy_meV_per_magnetic_atom": -4.3}, {"order": "spins opposed in none of the Cu–Cu pairs at 3.04 Å, half at 6.80 Å and none at 6.93 Å", "energy_meV_per_magnetic_atom": -2.2}, {"order": "parallel spins", "energy_meV_per_magnetic_atom": 0}, {"order": "spins opposed in all of the Cu–Cu pairs at 3.04 Å, none at 6.80 Å and none at 6.93 Å", "energy_meV_per_magnetic_atom": 4.5}]}, "ground_state": {"method": "r²SCAN+rVV10", "program": "dft", "energy_above_hull_meV_per_atom": 16}, "notes_on_the_results": {"notes": ["By their coarse meshes of k-points, the list's energies can be several meV off.", "The crystal lies 16 meV per atom above another structure of this formula, one from the Materials Project in space group I4/mcm.", "Spins are parallel out to 6.08 Å, and opposed in half of the Cu–Cu pairs at 6.80 Å and in all at 6.93 Å. The spins form (100) layers 3.5 Å apart, two up and two down.", "This is the lowest state found from 14 collinear starts. The list's distances and energies, per Cu, are from rougher runs with fewer k-points, on the structure relaxed from parallel spins. With the full k-points, and relaxed only where that promised a gain, this state lies 4.6 meV per Cu below parallel spins. Relaxing this order promised next to no gain, so its structure is the one to which the parallel start relaxed. The list leaves out further states, from +0.4 up."]}}